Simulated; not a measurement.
{"formula": "LaCuSb2", "space_group": "P4/nmm", "property": "surface energy and work function", "of": {"face": "(0 0 1)", "termination": "half a plane of Sb, with La at 2.61 Å beneath it as cut"}, "method": {"name": "r²SCAN+rVV10 on a slab", "program": "dft", "known_error": "In our r²SCAN tests, work functions were 0.2 eV too low on average and up to 0.7 (37 faces of 16 crystals), and five elements' mean surface energies within 21% of measurement; compounds' are untested."}, "notes": ["The surface stress is rough: in our test on one face of a metal, it went from 0.8 to 1.9 N/m with the mesh and the thickness.", "The cut leaves half of one plane on each side, and a face that ends in a whole plane can have very different values.", "The cut breaks 21.0 La–Sb (3.40 Å) and 10.5 Sb–Sb (3.08 Å) bonds per nm², for the two new faces together.", "The slab is bare and stoichiometric. A learned potential (PET-OMat) chose its cut and starting positions, from which r²SCAN+rVV10 relaxed it. A reconstruction may have been missed, and no other thickness was tried.", "The values leave out spin–orbit coupling."], "caution": "Some of these results are doubtful; see the notes after them.", "structure": {"origin_choice": 2, "cell": {"a": 4.361, "c": 10.405}, "sites": [["La", "2c", 0.25, 0.25, 0.2496], ["Cu", "2a", 0.75, 0.25, 0], ["Sb", "2b", 0.75, 0.25, 0.5], ["Sb", "2c", 0.25, 0.25, 0.8554]], "relaxed_in": "r²SCAN+rVV10", "starting_structure": "a calculated one from the Materials Project", "slab": {"atoms": 16, "thickness_A": 10.4, "surface_cell": {"a": 4.36, "b": 8.72, "gamma": 90.0}}}, "values": {"surface_energy_J_per_m2": 1.06, "work_function_eV": null, "tensile_surface_stress_averaged_over_directions_N_per_m": 0.3, "outer_atoms_move_out_from_slab_middle_A": {"Sb": {"least": -0.18, "greatest": 0.19}}}, "ground_state": {"method": "r²SCAN+rVV10", "program": "dft", "energy_above_hull_meV_per_atom": 0, "magnetic_order": "none"}, "notes_on_the_results": {"notes": ["The crystal has next to no gap, but the slab has one of 0.22 eV, and its Fermi level is taken at the middle of that. So its levels are unreliable, and aren't given as values.", "Another cut of this face gives 1.23 J/m², as the mean of its two sides."]}, "run_times": {"this_property": ["The learned potential PET-OMat, first guess at the structure, which DFT may not use (8 atoms): 12 s on 4 vCPUs (AMD EPYC).", "The learned potential PET-OMat, screening and relaxations of candidate slabs, 3 runs (at most 112 atoms): from 20 s (1 face) to 2.7 min (12 faces) on 16 vCPUs, summing to 3.4 min.", "r²SCAN+rVV10 relaxation in a fixed cell, 4 runs (cell with vacuum): from 20 s (8 atoms, 81 k-points, 4 steps) to 63 s (24 atoms, 36 k-points, 7 steps) on 16 vCPUs (AMD EPYC), summing to 2.8 min.", "r²SCAN+rVV10 single point, 7 runs: from 11 s (8 atoms, 1,183 k-points) to 50 s (24 atoms, 65 k-points, cell with vacuum) on 16 vCPUs (AMD EPYC), summing to 3.4 min.", "r²SCAN+rVV10 single point (8 atoms, 169 k-points, cell with vacuum): 24 s on 4 vCPUs (AMD EPYC).", "r²SCAN+rVV10 single point with band energies (16 atoms, 91 k-points, bands at 26 k-points, cell with vacuum): 42 s on 16 vCPUs (AMD EPYC).", "Together these used 2.8 vCPU-hours.", "These runs were for 4 cuts of its faces together."]}}